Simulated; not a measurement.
{"formula": "NbPt3Al2", "space_group": "P4/mmm", "property": "plasma frequency and Fermi velocity", "method": {"name": "r²SCAN", "program": "The DFT code and BoltzTraP2 26.3.1", "known_error": "In our tests on 28 metals, its plasma frequencies missed the measured ones by 13% in the median and were mostly too high, most of all in the magnets Fe and FeSn, at 1.7 and 2.6 times the measured."}, "notes": ["BoltzTraP2 interpolated the bands from 3750 irreducible k-points. The sums over the Fermi surface are at 300 K, without spin–orbit coupling. The plasma frequency is Drude's, unscreened. All electrons are taken to have one mean free path λ, which isn't calculated. Correlations that make electrons heavier are left out."], "caution": "The crystal's structure or ground state is in some doubt; see the notes after the results.", "values": {"plasma_frequency_eV": 5.45, "rms_fermi_velocity_1e5_m_per_s": 6.15, "resistivity_times_mean_free_path_1e-16_ohm_m2": 11.8, "lowest_plasma_frequency_eV": 5.35, "highest_plasma_frequency_eV": 5.5, "resistivity_times_mean_free_path_along_best_axis_1e-16_ohm_m2": 11.2, "resistivity_times_mean_free_path_along_worst_axis_1e-16_ohm_m2": 13.3}, "structure": {"cell": {"a": 2.828, "c": 11.197}, "sites": [["Nb", "1a", 0, 0, 0], ["Pt", "1d", 0.5, 0.5, 0.5], ["Pt", "2h", 0.5, 0.5, 0.1861], ["Al", "2g", 0, 0, 0.3393]], "relaxed_in": "r²SCAN", "starting_structure": "a calculated one from the Alexandria database"}, "ground_state": {"method": "r²SCAN", "program": "dft", "energy_above_hull_meV_per_atom": 70, "magnetic_order": "none"}, "notes_on_the_results": {"notes": ["The plasma frequency is 5.50 eV in the ab plane and 5.35 along c, with a root mean square of 5.45. On their own k-mesh, these sums have 0.45 states per eV and atom at the Fermi level.", "The resistivity times λ is 11.2 × 10⁻¹⁶ Ω m² in the ab plane and 13.3 along c, with a harmonic mean of 11.8.", "The remaining notes are on the crystal's structure and ground state.", "The crystal's relaxation moved far from the starting structure."]}, "run_times": {"this_property": ["r²SCAN single point with band energies, 6 runs (6 atoms, 484 k-points): from 15 s (bands at 90 k-points) to 20 s (bands at 320 k-points) on 4 vCPUs (Intel Xeon), summing to 1.8 min.", "r²SCAN single point with band energies, 5 runs (6 atoms, 484 k-points): from 5 s (bands at 540 k-points) to 18 s (bands at 1,250 k-points) on 16 vCPUs, summing to 59 s.", "BoltzTraP2, band interpolation and Boltzmann transport, 4 runs (6 atoms): from 8 s (5 bands, 90 irreducible k-points) to 28 s (6 bands, 1,356 irreducible k-points) on 4 vCPUs (Intel Xeon), summing to 61 s.", "BoltzTraP2, band interpolation and Boltzmann transport (6 atoms, 6 bands, 3,750 irreducible k-points): 74 s on 32 vCPUs (Intel Xeon).", "Together these used 66 vCPU-minutes."]}}